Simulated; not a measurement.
{"formula": "Cs2ZnRu(CN)6", "space_group": "Fm-3m", "property": "spin–orbit splittings at the band edges", "method": {"name": "r²SCAN with spin–orbit coupling", "program": "dft", "known_error": "In our tests on 11 semiconductors with no atom heavier than tellurium, r²SCAN's split-off energies were typically 5% under the measured ones (in Carrier and Wei, arXiv:cond-mat/0403409), while its gaps are usually too narrow, and its spin splittings have had only one test against measurement (Sakano et al., arXiv:1205.3005)."}, "notes": ["The bands, and so the gap, were made self-consistent with spin–orbit coupling, with no atom moved.", "The crystal has an inversion, which with time reversal keeps every level twofold, so no band's spins are split.", "Coordinates of k are in the reciprocal axes of the conventional cell.", "The remaining notes are on the crystal's structure and ground state.", "The gap in r²SCAN is typically 20 to 30% too narrow, by our tests."], "structure": {"cell": {"a": 10.602}, "sites": [["Cs", "8c", 0.25, 0.25, 0.25], ["Zn", "4a", 0, 0, 0], ["Ru", "4b", 0.5, 0.5, 0.5], ["C", "24e", 0.3102, 0, 0], ["N", "24e", 0.2002, 0, 0]], "relaxed_in": "r²SCAN", "starting_structure": "a calculated one from the Materials Cloud three-dimensional crystals database, as copied in the data set Massive Atomic Diversity"}, "values": {"r²SCAN_gap_without_the_coupling_eV": 4.94, "r²SCAN_gap_with_the_coupling_eV": 4.88, "valence_top_at": "X", "conduction_bottom_at": "near k = (0.33, 0, 0)", "valence_spin_splitting_meV": 0, "valence_spin_splitting_coefficient_α_eV_Å": 0, "conduction_spin_splitting_meV": 0, "conduction_spin_splitting_coefficient_α_eV_Å": 0}, "ground_state": {"method": "r²SCAN", "program": "dft", "energy_above_hull_meV_per_atom": 0, "magnetic_order": "none"}, "notes_on_the_results": {"notes": ["Without the coupling, neither edge is a threefold level that lies clear of the other bands, so no split-off energy is given."]}, "run_times": {"this_property": ["r²SCAN+SOC single point with band energies (16 atoms, 3×3×3 k-mesh, with a search for the band edges over many further k-points): 8 s on 16 vCPUs (AMD EPYC)."]}}